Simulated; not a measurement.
{"formula": "LiAg2BrCl2", "space_group": "Cmc2_1", "property": "relaxed structure and formation energy", "method": {"name": "r²SCAN+rVV10", "program": "dft"}, "notes": ["A learned potential took the relaxation's first steps, and DFT finished it. No distortion of lower symmetry was looked for, except any that an order of spins or orbitals brings, so the crystal may be unstable against one.", "The hull is built from a list of measured and predicted phases of these elements, in the same method. Most of those were relaxed by a learned potential and then loosely by DFT, which in a few left the potential's cell as it was.", "In our tests the cohesive energies of 22 transition metals missed by 0.4 eV per atom on average, and a compound carries its elements' errors in proportion.", "The formation energy is relative to bcc Li, fcc Ag, solid Br₂ and Cl₂ molecules.", "Our list of phases has no other structure of this formula, so none was compared.", "r²SCAN+rVV10 puts Cu's and Ag's filled d levels too high, so such a compound's gap is typically 1 to 2 eV too narrow, and can close."], "caution": "Some of these results are doubtful; see the notes after them.", "structure": {"cell": {"a": 11.269, "b": 7.212, "c": 7.004}, "sites": [["Li", "4a", 0, 0.2091, 0], ["Ag", "8b", 0.1361, 0.3023, 0.4356], ["Br", "4a", 0, 0.101, 0.6646], ["Cl", "8b", 0.169, 0.3651, 0.085]], "relaxed_in": "r²SCAN+rVV10", "before_relaxation": {"source": "a calculated one from the Alexandria database", "space_group": "Cmc2_1", "cell": {"a": 12.533, "b": 7.351, "c": 6.923}, "sites": [["Li", "4a", 0, 0.1847, 0], ["Ag", "8b", 0.1644, 0.3277, 0.4766], ["Br", "4a", 0, 0.1413, 0.633], ["Cl", "8b", 0.1593, 0.3328, 0.0984]]}}, "values": {"formation_energy_eV_per_atom": -0.996, "energy_above_hull_meV_per_atom": 82, "cohesive_energy_eV_per_atom": 3.01, "band_gap_eV": 2.32, "gap_is_direct": false, "least_direct_gap_eV": 2.37, "density_g_per_cm3": 4.36, "volume_Å3_per_atom": 23.72, "magnetic_order": "none", "dimensions_of_bonding": 3, "is_polar": true, "nearest_neighbours_Å": {"Li–Cl": 2.29, "Li–Br": 2.48, "Ag–Cl": 2.52}, "neighbours": {"Li": "2 Cl at 2.29 Å and 2 Br at 2.48 and 2.52 Å [LiCl₂Br₂ tetrahedron, angles 99 to 114°]", "Ag": "3 Cl (1 at 2.52, 1 at 2.64 and 1 at 2.72 Å), 1 Br at 2.65 Å and 1 Ag at 3.07 Å [AgCl₃Br, with angles of 90 to 140°]", "Br": "2 Li at 2.48 and 2.52 Å and 2 Ag at 2.65 Å", "Cl": "1 Li at 2.29 Å and 3 Ag (1 at 2.52, 1 at 2.64 and 1 at 2.72 Å)"}, "shortest_distances_of_other_pairs_Å": {"Li–Ag": 3.48}, "lowest_mixture_of_other_formulas": [{"formula": "AgBr", "space_group": "Fm-3m", "share_of_atoms": 0.333, "formation_energy_eV_per_atom": -0.436, "structure_is_from": "the Materials Project"}, {"formula": "AgCl", "space_group": "Fm-3m", "share_of_atoms": 0.333, "formation_energy_eV_per_atom": -0.673, "structure_is_from": "the Materials Project"}, {"formula": "LiCl", "space_group": "Fm-3m", "share_of_atoms": 0.333, "formation_energy_eV_per_atom": -2.126, "structure_is_from": "the Materials Project"}], "energy_above_that_mixture_meV_per_atom": 82}, "notes_on_the_results": {"notes": ["The crystal's relaxation moved far from the starting structure.", "Through its 2 Br and 2 Cl, Li shares corners with 2 Li (Li–Br–Li 136°) and 10 Ag. Through its 1 Br and 3 Cl, Ag shares corners with 5 Li and 7 Ag (Ag–Br/Cl–Ag 71 to 122°).", "No moments survive from a start with parallel spins.", "The band gap is indirect, from a point near k = (0, 0.43, 0) to Γ. The least direct gap lies at Γ. Here k is in the reciprocal axes of the conventional cell."], "on_the_method": {"known_error": "On compounds with a large volume per atom in our tests, it missed measured formation enthalpies by 0.06 eV per atom and volumes by 1.7% on average. Its competing phases and elements may have used any of our builds. Put on one zero, their energies agreed within 0.13 meV per atom in nine of ten, but about one magnetic run in fifty ended in another state."}}, "run_times": {"relaxation_and_ground_state": ["The learned potential PET-MAD, first guess at the structure, which DFT may not use (12 atoms): 11 s on 4 vCPUs (AMD EPYC).", "r²SCAN+rVV10 single point, 2 runs (12 atoms): 27 s (36 k-points, spin-polarised) and 27 s (150 k-points) on 4 vCPUs (Intel Xeon).", "r²SCAN+rVV10 relaxation, 2 runs (12 atoms, 36 k-points): 18 s (2 steps) and 62 s (12 steps) on 4 vCPUs (Intel Xeon).", "r²SCAN+rVV10 single point with band energies (12 atoms, 36 k-points, bands at 56 k-points): 12 s on 16 vCPUs (Intel Xeon).", "r²SCAN+rVV10 single point with band energies, 2 runs (12 atoms, 36 k-points): 17 s (bands at 12 k-points) and 24 s (bands at 22 k-points) on 4 vCPUs (Intel Xeon).", "Together these used 16 vCPU-minutes."]}}